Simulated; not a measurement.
{"formula": "K4NpTa3O12", "space_group": "Im-3m", "property": "band gap", "method": {"name": "HSE06, without phonons or spin–orbit coupling", "program": "dft", "known_error": "We have no test on such magnets, and in our tests on four magnetic dioxides of actinides HSE06 missed the measured gap by 0.3 eV on average."}, "notes": ["Whether the gap is direct is left open, since the calculated cell is nearly 4 copies of a smaller one, whose bands it folds together.", "Spin–orbit coupling, which is left out, splits a partly filled f shell, and may change this gap markedly.", "The remaining notes are on the crystal's structure and ground state.", "A partly filled 5f shell has several states in r²SCAN, and a calculation can end in one that is up to 0.1 eV per atom above the lowest, with another gap and another ranking of the magnetic orders.", "The ground state's moments on neptunium are the spins alone, without the orbital moments that spin–orbit coupling brings. The real moments on neptunium, and their order, may be quite different, or they may vanish.", "r²SCAN puts the filled 5f levels of neptunium too high and the empty ones too low, so the real gap may be much wider than r²SCAN's, as it was by 1.5 to 2 eV in our tests of three dioxides.", "r²SCAN can choose the wrong magnetic order, or give one to a crystal that really has none."], "caution": "Some of these results are doubtful; see the notes after them.", "values": {"band_gap_eV": 2.9, "gap_type": null, "least_direct_gap_eV": null, "band_gap_with_spin_orbit_eV": null}, "structure": {"cell": {"a": 8.129}, "sites": [["K", "8c", 0.25, 0.25, 0.25], ["Np", "2a", 0, 0, 0], ["Ta", "6b", 0, 0.5, 0.5], ["O", "12d", 0.25, 0, 0.5], ["O", "12e", 0.2596, 0, 0]], "relaxed_in": "r²SCAN", "starting_structure": "a calculated one from the Alexandria database"}, "ground_state": {"method": "r²SCAN", "program": "dft", "energy_above_hull_meV_per_atom": 36, "band_gap_eV": 1.01, "band_gap_with_spin_orbit_eV": 0.72, "magnetic_order": "ferromagnetic", "kind_of_order_is_decided_in_this_method": false}, "notes_on_the_results": {"notes": ["HSE06's state is the lower of two that were found with the d or f orbitals filled differently, by 28 meV per atom.", "HSE06 with spin–orbit coupling isn't set up here for magnets. The change that the coupling makes in r²SCAN would leave a gap of 2.61 eV, but what it does to this partly filled shell there needn't hold in HSE06.", "The remaining notes are on the crystal's structure and ground state.", "The magnetic order is undecided, since the runs disagree on how the lowest states rank. The spins lie 7.0 Å or more apart and hardly couple, so they would be paramagnetic at all but the lowest temperatures.", "A distortion to a lower symmetry strains the crystal by up to 0.3% and shifts atoms by up to 0.01 Å, which is averaged out in the structure that is given."]}, "run_times": {"this_property": ["HSE06 single point with band energies, 2 runs (20 atoms, 3×3×3 k-mesh, bands at 6 k-points, spin-polarised): 3.8 to 7.9 min each on 16 vCPUs (Intel Xeon).", "PBEsol+U single point, 2 runs (20 atoms, 2×2×2 k-mesh, spin-polarised): 13 s each on 4 vCPUs (Intel Xeon).", "PBEsol+U search for the lowest filling of the orbitals (20 atoms, 2×2×2 k-mesh, spin-polarised, light settings): 3.1 min on 4 vCPUs (Intel Xeon).", "Together these used 3.3 vCPU-hours."]}}